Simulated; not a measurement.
{"formula": "Li3Nb6O11", "space_group": "P-3m1", "property": "magnetic ground state among collinear orders", "method": {"name": "r²SCAN", "program": "dft", "known_error": "On oxides and halides that come out as metals without a U in our tests, it told rightly whether a magnet has a net moment or is an antiferromagnet in 25 of 44, and gave moments to 32 of 38 that have no magnetic order. Its competing phases and elements may have used one too. Put on one zero, their energies agreed within 0.13 meV per atom in nine of ten, but about one magnetic run in fifty ended in another state."}, "notes": ["The moments are spins alone, and a site's is that within a sphere whose radius is about 0.4 of its atom's shortest bond.", "A label such as O1 counts that element's sites, in the structure's order.", "Without a U, r²SCAN can turn an insulating oxide or halide with moments into a metal.", "r²SCAN can give a metal moments that are too large, or that the real one lacks, and can choose the wrong order."], "caution": "Some of these results are doubtful; see the notes after them.", "values": {"magnetic_order": "ferromagnetic", "kind_of_order_is_decided_in_this_method": false, "net_moment_μB_per_formula_unit": 3.0, "magnetisation_T": 0.15, "site_moments_μB": {"Nb": 0.17, "O1": 0.11, "O2": 0.04, "O3": 0.04}, "spin_polarisation_at_fermi_level_percent": -95, "whole_band_gap_of_the_insulating_spin_eV": 1.33, "list_of_orders": [{"order": "parallel spins", "energy_meV_per_magnetic_atom": 0}, {"order": "spins opposed in none of the Nb–Nb pairs at 3.19 Å, none at 4.31 Å and all at 5.21 Å", "energy_meV_per_magnetic_atom": 0.1}, {"order": "spins opposed in all of the Nb–Nb pairs at 3.19 Å, all at 4.31 Å and none at 5.21 Å (0.2 μB on only 1/3 of the Nb)", "energy_meV_per_magnetic_atom": 29}, {"order": "no moments", "energy_meV_per_magnetic_atom": 43}]}, "structure": {"cell": {"a": 6.065, "c": 7.31}, "sites": [["Li", "1a", 0, 0, 0], ["Li", "2d", "1/3", "2/3", 0.0823], ["Nb", "6i", 0.1578, 0.8422, 0.6622], ["O", "2d", "1/3", "2/3", 0.8073], ["O", "3f", 0.5, 0, 0.5], ["O", "6i", 0.1554, 0.8446, 0.1836]], "relaxed_in": "r²SCAN", "starting_structure": "a calculated one from the Materials Project"}, "ground_state": {"method": "r²SCAN", "program": "dft", "energy_above_hull_meV_per_atom": 121}, "notes_on_the_results": {"notes": ["By their coarse meshes of k-points, the list's energies can be several meV off.", "The polarisation is averaged over about 0.1 eV, and is negative since it favours the minority spin.", "The magnetic order is undecided, since the lowest states are too close to rank with confidence. One of them has opposed spins and no net moment, and the values are for another. The pairs that O bridges at over 140° are Nb–O–Nb at 4.31 Å (180°).", "This is the lowest state found from 14 collinear starts. The list's distances and energies, per Nb, are from rougher runs with fewer k-points, on the structure relaxed from parallel spins. With the full k-points, and relaxed only where that promised a gain, the best other state lies 0.1 meV per Nb higher.", "It is a half-metal, with its gap in the majority spin. The polarisation's average reaches an edge of that gap, so the polarisation isn't a half-metal's 100% in the other spin, and the crystal may only be near one."]}}